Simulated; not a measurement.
{"series": "On ZnF₂(110) with one added ZnF₂ unit, a reagent hands one Cl to one Zn atom, and leaves with one of the surface's halogen atoms", "what_changes": "the reagent", "about": "These values are gathered from the members' own records, and the series may have further members that aren't given here. A pair of members is compared in the methods that have both. The methods disagree on it if two put it in opposite orders, each by more than any stated margin, and it's otherwise too close to tell if one is within that margin. Signs are counted likewise. A percentage is null where the mean size is within the margin. Agreement between methods doesn't show that they're right.", "quantities": [{"quantity": "the barrier from the lowest earlier minimum on the surface to the saddle, in eV", "methods_and_checks": ["A model of a step in thermal atomic layer etching. Materials and reagents are varied systematically, so this pair needn't be a known or workable etch. A star marks what is bound to the surface. Each gas is the one written molecule, though some would condense or form dimers, as those of Al and Ga do strongly. Plane-wave PAW DFT on slabs in the DFT code, with no zero-point terms. A learned potential proposed the structures, r²SCAN+rVV10 converged them, and any other method is a single point on those. This sort missed our check against the temperatures at which chlorosilanes begin to exchange Cl for F on fluoride powders, which tests only an order. Over 14 cases, the path's highest point over the free reagent in r²SCAN+rVV10 put 16 of 22 like pairs (73%) in the measured order, where the mark was 75% and chance gives 50%. No other reagent or sort of surface was tested. Si(CH₃)₄, which doesn't react, lay above SiCl₄ on 5 of the 5 fluorides that have both values, where the mark was 5 of 6. No single step's measured barrier was found. RPBE has no dispersion term, so can put a state that dispersion binds, as it does a large adsorbed molecule, far too high. The methods' agreement is therefore also counted without it. A search with twice the effort and another seed led DFT to a highest saddle or a product over 0.1 eV lower in 8 of 28 repeated cases (by up to 1.19 eV), and to another sort of outcome in 3. On bare oxides alone, it found a lower one in 4 of 7. "], "members": [{"member": "AlCl(CH₃)₂", "note": "F* + AlCl(CH₃)₂ → Cl* + AlF(CH₃)₂. Al goes to a bridging F of the same Zn atom. The Al–F bond is already made at the path's start, and its forming may have a barrier. In r²SCAN+rVV10 this path's own products lie 1.8 eV above the saddle. Its own record lists a doubt.", "r²SCAN+rVV10": 0.42, "HSE06-D3(BJ)": 0.35, "rev-vdW-DF2": 0.28, "RPBE": 0.13, "ωB97M-V": 0.31}, {"member": "BCl₃", "note": "F* + BCl₃ → Cl* + BFCl₂. B goes to a bridging F of the same Zn atom. The B–F bond forms before the path's start. Any barrier on the way into that adduct is unknown. In r²SCAN+rVV10 this path's own products lie 0.8 eV above the saddle. Its own record lists a doubt.", "r²SCAN+rVV10": 0.19, "HSE06-D3(BJ)": 0.18, "rev-vdW-DF2": 0.11, "RPBE": -0.14, "ωB97M-V": 0.15}, {"member": "HCl", "note": "F* + HCl → Cl* + HF. H goes to a bridging F of the same Zn atom. In r²SCAN+rVV10 this path's own products lie 0.7 eV above the saddle. Its own record lists a doubt.", "r²SCAN+rVV10": 0.03, "HSE06-D3(BJ)": 0.02, "rev-vdW-DF2": 0.02, "RPBE": 0.02, "ωB97M-V": 0.1}, {"member": "SiCl₂(CH₃)₂", "note": "F* + SiCl₂(CH₃)₂ → Cl* + SiFCl(CH₃)₂. Si goes to a bridging F of the same Zn atom. In r²SCAN+rVV10 this path's own products lie 0.4 eV above the saddle. Its own record lists a doubt.", "r²SCAN+rVV10": 0.17, "HSE06-D3(BJ)": 0.24, "rev-vdW-DF2": 0.24, "RPBE": 0.75, "ωB97M-V": 0.18}, {"member": "SiCl₄", "note": "F* + SiCl₄ → Cl* + SiFCl₃. Si goes to a bridging F of the same Zn atom. Another pose relaxed to a reacted state, so there may be an easier way. In r²SCAN+rVV10 this path's own products lie 0.1 eV above the saddle. Its own record lists a doubt.", "r²SCAN+rVV10": 0.17, "HSE06-D3(BJ)": 0.14, "rev-vdW-DF2": 0.11, "RPBE": 0.03, "ωB97M-V": 0.12}, {"member": "SiHCl(CH₃)₂", "note": "F* + SiHCl(CH₃)₂ → Cl* + SiHF(CH₃)₂. Si goes to a bridging F of the same Zn atom. In r²SCAN+rVV10 this path's own products lie 0.4 eV above the saddle. Its own record lists a doubt.", "r²SCAN+rVV10": 0.32, "HSE06-D3(BJ)": 0.35, "rev-vdW-DF2": 0.38, "RPBE": 0.78, "ωB97M-V": 0.32}, {"member": "TiCl₄", "note": "F* + TiCl₄ → Cl* + TiFCl₃. Ti goes to a bridging F of the same Zn atom. The Ti–F bond is already made at the path's start, and its forming may have a barrier. In r²SCAN+rVV10 this path's own products lie 1.0 eV above the saddle. In r²SCAN+rVV10 another proposed path, which wasn't followed, has a saddle 0.4 eV lower. Its path's highest saddle is another motion's."}], "agreement": {"margin": 0.03, "all methods but RPBE": {"on_each_member's_sign": {"agree": 5, "disagree": 0, "too_close_to_tell": 1}, "on_each_pair's_order": {"agree": 10, "disagree": 1, "too_close_to_tell": 4}}, "all methods": {"on_each_member's_sign": {"agree": 3, "disagree": 1, "too_close_to_tell": 2}, "on_each_pair's_order": {"agree": 7, "disagree": 4, "too_close_to_tell": 4}}, "HSE06-D3(BJ) against r²SCAN+rVV10": {"on_each_member's_sign": {"agree": 5, "disagree": 0, "too_close_to_tell": 1}, "on_each_pair's_order": {"agree": 11, "disagree": 0, "too_close_to_tell": 4}, "mean_difference": -0.00333, "mean_absolute_difference_as_percent_of_the_mean_size": 16.9, "mean_absolute_difference_in_changes_between_members_as_percent_of_their_mean_size": 36.4}, "rev-vdW-DF2 against r²SCAN+rVV10": {"on_each_member's_sign": {"agree": 5, "disagree": 0, "too_close_to_tell": 1}, "on_each_pair's_order": {"agree": 11, "disagree": 1, "too_close_to_tell": 3}, "mean_difference": -0.0267, "mean_absolute_difference_as_percent_of_the_mean_size": 32.3, "mean_absolute_difference_in_changes_between_members_as_percent_of_their_mean_size": 62.8}, "ωB97M-V against r²SCAN+rVV10": {"on_each_member's_sign": {"agree": 5, "disagree": 0, "too_close_to_tell": 1}, "on_each_pair's_order": {"agree": 10, "disagree": 0, "too_close_to_tell": 5}, "mean_difference": -0.02, "mean_absolute_difference_as_percent_of_the_mean_size": 21.5, "mean_absolute_difference_in_changes_between_members_as_percent_of_their_mean_size": 46.3}, "RPBE against r²SCAN+rVV10": {"on_each_member's_sign": {"agree": 3, "disagree": 1, "too_close_to_tell": 2}, "on_each_pair's_order": {"agree": 7, "disagree": 3, "too_close_to_tell": 5}, "mean_difference": 0.045, "mean_absolute_difference_as_percent_of_the_mean_size": 139.2, "mean_absolute_difference_in_changes_between_members_as_percent_of_their_mean_size": 286.4}}}, {"quantity": "the saddle's energy from the gas, in eV", "methods_and_checks": ["A model of a step in thermal atomic layer etching. Materials and reagents are varied systematically, so this pair needn't be a known or workable etch. A star marks what is bound to the surface. Each gas is the one written molecule, though some would condense or form dimers, as those of Al and Ga do strongly. Plane-wave PAW DFT on slabs in the DFT code, with no zero-point terms. A learned potential proposed the structures, r²SCAN+rVV10 converged them, and any other method is a single point on those. This sort missed our check against the temperatures at which chlorosilanes begin to exchange Cl for F on fluoride powders, which tests only an order. Over 14 cases, the path's highest point over the free reagent in r²SCAN+rVV10 put 16 of 22 like pairs (73%) in the measured order, where the mark was 75% and chance gives 50%. No other reagent or sort of surface was tested. Si(CH₃)₄, which doesn't react, lay above SiCl₄ on 5 of the 5 fluorides that have both values, where the mark was 5 of 6. No single step's measured barrier was found. RPBE has no dispersion term, so can put a state that dispersion binds, as it does a large adsorbed molecule, far too high. The methods' agreement is therefore also counted without it. A search with twice the effort and another seed led DFT to a highest saddle or a product over 0.1 eV lower in 8 of 28 repeated cases (by up to 1.19 eV), and to another sort of outcome in 3. On bare oxides alone, it found a lower one in 4 of 7. "], "members": [{"member": "AlCl(CH₃)₂", "note": "F* + AlCl(CH₃)₂ → Cl* + AlF(CH₃)₂. Al goes to a bridging F of the same Zn atom. The Al–F bond is already made at the path's start, and its forming may have a barrier. In r²SCAN+rVV10 this path's own products lie 1.8 eV above the saddle. Its own record lists a doubt.", "r²SCAN+rVV10": -2.03, "HSE06-D3(BJ)": -2.04, "rev-vdW-DF2": -1.87, "RPBE": -1.14, "ωB97M-V": -2.06}, {"member": "BCl₃", "note": "F* + BCl₃ → Cl* + BFCl₂. B goes to a bridging F of the same Zn atom. The B–F bond forms before the path's start. Any barrier on the way into that adduct is unknown. In r²SCAN+rVV10 this path's own products lie 0.8 eV above the saddle. Its own record lists a doubt.", "r²SCAN+rVV10": -1.37, "HSE06-D3(BJ)": -1.36, "rev-vdW-DF2": -1.23, "RPBE": -0.55, "ωB97M-V": -1.37}, {"member": "HCl", "note": "F* + HCl → Cl* + HF. H goes to a bridging F of the same Zn atom. In r²SCAN+rVV10 this path's own products lie 0.7 eV above the saddle. Its own record lists a doubt.", "r²SCAN+rVV10": -0.65, "HSE06-D3(BJ)": -0.59, "rev-vdW-DF2": -0.57, "RPBE": -0.3, "ωB97M-V": -0.5}, {"member": "SiCl₂(CH₃)₂", "note": "F* + SiCl₂(CH₃)₂ → Cl* + SiFCl(CH₃)₂. Si goes to a bridging F of the same Zn atom. In r²SCAN+rVV10 this path's own products lie 0.4 eV above the saddle. Its own record lists a doubt.", "r²SCAN+rVV10": -0.88, "HSE06-D3(BJ)": -0.79, "rev-vdW-DF2": -0.7, "RPBE": 0.33, "ωB97M-V": -0.82}, {"member": "SiCl₄", "note": "F* + SiCl₄ → Cl* + SiFCl₃. Si goes to a bridging F of the same Zn atom. Another pose relaxed to a reacted state, so there may be an easier way. In r²SCAN+rVV10 this path's own products lie 0.1 eV above the saddle. Its own record lists a doubt.", "r²SCAN+rVV10": -0.64, "HSE06-D3(BJ)": -0.6, "rev-vdW-DF2": -0.48, "RPBE": 0.42, "ωB97M-V": -0.61}, {"member": "SiHCl(CH₃)₂", "note": "F* + SiHCl(CH₃)₂ → Cl* + SiHF(CH₃)₂. Si goes to a bridging F of the same Zn atom. In r²SCAN+rVV10 this path's own products lie 0.4 eV above the saddle. Its own record lists a doubt.", "r²SCAN+rVV10": -0.76, "HSE06-D3(BJ)": -0.71, "rev-vdW-DF2": -0.6, "RPBE": 0.34, "ωB97M-V": -0.71}, {"member": "TiCl₄", "note": "F* + TiCl₄ → Cl* + TiFCl₃. Ti goes to a bridging F of the same Zn atom. The Ti–F bond is already made at the path's start, and its forming may have a barrier. In r²SCAN+rVV10 this path's own products lie 1.0 eV above the saddle. In r²SCAN+rVV10 another proposed path, which wasn't followed, has a saddle 0.4 eV lower. Its path's highest saddle is another motion's."}], "agreement": {"margin": 0.03, "all methods but RPBE": {"on_each_member's_sign": {"agree": 6, "disagree": 0}, "on_each_pair's_order": {"agree": 13, "disagree": 1, "too_close_to_tell": 1}}, "all methods": {"on_each_member's_sign": {"agree": 3, "disagree": 3}, "on_each_pair's_order": {"agree": 11, "disagree": 3, "too_close_to_tell": 1}}, "HSE06-D3(BJ) against r²SCAN+rVV10": {"on_each_member's_sign": {"agree": 6, "disagree": 0}, "on_each_pair's_order": {"agree": 14, "disagree": 0, "too_close_to_tell": 1}, "mean_difference": 0.04, "mean_absolute_difference_as_percent_of_the_mean_size": 4.1, "mean_absolute_difference_in_changes_between_members_as_percent_of_their_mean_size": 7.2}, "rev-vdW-DF2 against r²SCAN+rVV10": {"on_each_member's_sign": {"agree": 6, "disagree": 0}, "on_each_pair's_order": {"agree": 13, "disagree": 0, "too_close_to_tell": 2}, "mean_difference": 0.147, "mean_absolute_difference_as_percent_of_the_mean_size": 13.9, "mean_absolute_difference_in_changes_between_members_as_percent_of_their_mean_size": 6.1}, "ωB97M-V against r²SCAN+rVV10": {"on_each_member's_sign": {"agree": 6, "disagree": 0}, "on_each_pair's_order": {"agree": 14, "disagree": 0, "too_close_to_tell": 1}, "mean_difference": 0.0433, "mean_absolute_difference_as_percent_of_the_mean_size": 5.1, "mean_absolute_difference_in_changes_between_members_as_percent_of_their_mean_size": 11.9}, "RPBE against r²SCAN+rVV10": {"on_each_member's_sign": {"agree": 3, "disagree": 3}, "on_each_pair's_order": {"agree": 11, "disagree": 2, "too_close_to_tell": 2}, "mean_difference": 0.905, "mean_absolute_difference_as_percent_of_the_mean_size": 85.8, "mean_absolute_difference_in_changes_between_members_as_percent_of_their_mean_size": 57.5}}}, {"quantity": "the adsorption energy, in eV", "methods_and_checks": ["A model of a step in thermal atomic layer etching. Materials and reagents are varied systematically, so this pair needn't be a known or workable etch. A star marks what is bound to the surface. Each gas is the one written molecule, though some would condense or form dimers, as those of Al and Ga do strongly. Plane-wave PAW DFT on slabs in the DFT code, with no zero-point terms. A learned potential proposed the structures, r²SCAN+rVV10 converged them, and any other method is a single point on those. This sort missed our check against the temperatures at which chlorosilanes begin to exchange Cl for F on fluoride powders, which tests only an order. Over 14 cases, the path's highest point over the free reagent in r²SCAN+rVV10 put 16 of 22 like pairs (73%) in the measured order, where the mark was 75% and chance gives 50%. No other reagent or sort of surface was tested. Si(CH₃)₄, which doesn't react, lay above SiCl₄ on 5 of the 5 fluorides that have both values, where the mark was 5 of 6. No single step's measured barrier was found. RPBE has no dispersion term, so can put a state that dispersion binds, as it does a large adsorbed molecule, far too high. The methods' agreement is therefore also counted without it. A search with twice the effort and another seed led DFT to a highest saddle or a product over 0.1 eV lower in 8 of 28 repeated cases (by up to 1.19 eV), and to another sort of outcome in 3. On bare oxides alone, it found a lower one in 4 of 7. "], "members": [{"member": "AlCl(CH₃)₂", "note": "F* + AlCl(CH₃)₂ → Cl* + AlF(CH₃)₂. The gas is bound as an adduct, by its Al to the surface's F. Its own record lists a doubt.", "r²SCAN+rVV10": -2.45, "HSE06-D3(BJ)": -2.39, "rev-vdW-DF2": -2.15, "RPBE": -1.27, "ωB97M-V": -2.37}, {"member": "BCl₃", "note": "F* + BCl₃ → Cl* + BFCl₂. The gas is bound as an adduct, by its B to the surface's F. Its own record lists a doubt.", "r²SCAN+rVV10": -1.56, "HSE06-D3(BJ)": -1.54, "rev-vdW-DF2": -1.34, "RPBE": -0.41, "ωB97M-V": -1.51}, {"member": "HCl", "note": "F* + HCl → Cl* + HF. Its own record lists a doubt.", "r²SCAN+rVV10": -0.69, "HSE06-D3(BJ)": -0.61, "rev-vdW-DF2": -0.59, "RPBE": -0.33, "ωB97M-V": -0.6}, {"member": "SiCl₂(CH₃)₂", "note": "F* + SiCl₂(CH₃)₂ → Cl* + SiFCl(CH₃)₂. Its own record lists a doubt.", "r²SCAN+rVV10": -1.05, "HSE06-D3(BJ)": -1.03, "rev-vdW-DF2": -0.94, "RPBE": -0.42, "ωB97M-V": -1.0}, {"member": "SiCl₄", "note": "F* + SiCl₄ → Cl* + SiFCl₃. Its own record lists a doubt.", "r²SCAN+rVV10": -0.81, "HSE06-D3(BJ)": -0.74, "rev-vdW-DF2": -0.59, "RPBE": 0.39, "ωB97M-V": -0.73}, {"member": "SiHCl(CH₃)₂", "note": "F* + SiHCl(CH₃)₂ → Cl* + SiHF(CH₃)₂. Its own record lists a doubt.", "r²SCAN+rVV10": -1.08, "HSE06-D3(BJ)": -1.06, "rev-vdW-DF2": -0.98, "RPBE": -0.45, "ωB97M-V": -1.03}, {"member": "TiCl₄", "note": "F* + TiCl₄ → Cl* + TiFCl₃. The gas is bound as an adduct, by its Ti to the surface's F. Its own record lists a doubt.", "r²SCAN+rVV10": -1.76, "HSE06-D3(BJ)": -1.74, "rev-vdW-DF2": -1.45, "RPBE": -0.47, "ωB97M-V": -1.68}], "agreement": {"margin": 0.03, "all methods but RPBE": {"on_each_member's_sign": {"agree": 7, "disagree": 0}, "on_each_pair's_order": {"agree": 19, "disagree": 0, "too_close_to_tell": 2}}, "all methods": {"on_each_member's_sign": {"agree": 6, "disagree": 1}, "on_each_pair's_order": {"agree": 16, "disagree": 2, "too_close_to_tell": 3}}, "HSE06-D3(BJ) against r²SCAN+rVV10": {"on_each_member's_sign": {"agree": 7, "disagree": 0}, "on_each_pair's_order": {"agree": 20, "disagree": 0, "too_close_to_tell": 1}, "mean_difference": 0.0414, "mean_absolute_difference_as_percent_of_the_mean_size": 3.1, "mean_absolute_difference_in_changes_between_members_as_percent_of_their_mean_size": 4.2}, "rev-vdW-DF2 against r²SCAN+rVV10": {"on_each_member's_sign": {"agree": 7, "disagree": 0}, "on_each_pair's_order": {"agree": 19, "disagree": 0, "too_close_to_tell": 2}, "mean_difference": 0.194, "mean_absolute_difference_as_percent_of_the_mean_size": 14.5, "mean_absolute_difference_in_changes_between_members_as_percent_of_their_mean_size": 14.8}, "ωB97M-V against r²SCAN+rVV10": {"on_each_member's_sign": {"agree": 7, "disagree": 0}, "on_each_pair's_order": {"agree": 20, "disagree": 0, "too_close_to_tell": 1}, "mean_difference": 0.0686, "mean_absolute_difference_as_percent_of_the_mean_size": 5.1, "mean_absolute_difference_in_changes_between_members_as_percent_of_their_mean_size": 2.7}, "RPBE against r²SCAN+rVV10": {"on_each_member's_sign": {"agree": 6, "disagree": 1}, "on_each_pair's_order": {"agree": 16, "disagree": 2, "too_close_to_tell": 3}, "mean_difference": 0.92, "mean_absolute_difference_as_percent_of_the_mean_size": 68.5, "mean_absolute_difference_in_changes_between_members_as_percent_of_their_mean_size": 58.3}}}, {"quantity": "the reaction energy, in eV", "methods_and_checks": ["A model of a step in thermal atomic layer etching. Materials and reagents are varied systematically, so this pair needn't be a known or workable etch. A star marks what is bound to the surface. Each gas is the one written molecule, though some would condense or form dimers, as those of Al and Ga do strongly. Plane-wave PAW DFT on slabs in the DFT code, with no zero-point terms. A learned potential proposed the structures, r²SCAN+rVV10 converged them, and any other method is a single point on those. This sort missed our check against the temperatures at which chlorosilanes begin to exchange Cl for F on fluoride powders, which tests only an order. Over 14 cases, the path's highest point over the free reagent in r²SCAN+rVV10 put 16 of 22 like pairs (73%) in the measured order, where the mark was 75% and chance gives 50%. No other reagent or sort of surface was tested. Si(CH₃)₄, which doesn't react, lay above SiCl₄ on 5 of the 5 fluorides that have both values, where the mark was 5 of 6. No single step's measured barrier was found. RPBE has no dispersion term, so can put a state that dispersion binds, as it does a large adsorbed molecule, far too high. The methods' agreement is therefore also counted without it. A search with twice the effort and another seed led DFT to a highest saddle or a product over 0.1 eV lower in 8 of 28 repeated cases (by up to 1.19 eV), and to another sort of outcome in 3. On bare oxides alone, it found a lower one in 4 of 7. "], "members": [{"member": "AlCl(CH₃)₂", "note": "F* + AlCl(CH₃)₂ → Cl* + AlF(CH₃)₂. The surface after is in the lowest form that was found with the ligand on that atom, and not the path's own. r²SCAN+rVV10 chose that product, and in RPBE the path's own is lower. Its own record lists a doubt.", "r²SCAN+rVV10": -0.63, "rev-vdW-DF2": -0.67, "RPBE": -0.54, "HSE06-D3(BJ)": -0.67, "ωB97M-V": -0.64}, {"member": "BCl₃", "note": "F* + BCl₃ → Cl* + BFCl₂. The surface after is in the lowest form that was found with the ligand on that atom, and not the path's own. r²SCAN+rVV10 chose that product, and in RPBE the path's own is lower. Its own record lists a doubt.", "r²SCAN+rVV10": -1.02, "rev-vdW-DF2": -0.99, "RPBE": -0.87, "HSE06-D3(BJ)": -1.07, "ωB97M-V": -1.04}, {"member": "HCl", "note": "F* + HCl → Cl* + HF. The surface after is in the lowest form that was found with the ligand on that atom, and not the path's own. r²SCAN+rVV10 chose that product, and in RPBE the path's own is lower. Its own record lists a doubt.", "r²SCAN+rVV10": -0.41, "rev-vdW-DF2": -0.43, "RPBE": -0.33, "HSE06-D3(BJ)": -0.53, "ωB97M-V": -0.42}, {"member": "SiCl₂(CH₃)₂", "note": "F* + SiCl₂(CH₃)₂ → Cl* + SiFCl(CH₃)₂. The surface after is in the lowest form that was found with the ligand on that atom, and not the path's own. r²SCAN+rVV10 chose that product, and in RPBE the path's own is lower. Its own record lists a doubt.", "r²SCAN+rVV10": -0.88, "rev-vdW-DF2": -0.86, "RPBE": -0.74, "HSE06-D3(BJ)": -0.9, "ωB97M-V": -0.88}, {"member": "SiCl₄", "note": "F* + SiCl₄ → Cl* + SiFCl₃. The surface after is in the lowest form that was found with the ligand on that atom, and not the path's own. r²SCAN+rVV10 chose that product, and in RPBE the path's own is lower. Its own record lists a doubt.", "r²SCAN+rVV10": -0.95, "rev-vdW-DF2": -0.91, "RPBE": -0.79, "HSE06-D3(BJ)": -0.96, "ωB97M-V": -0.95}, {"member": "SiHCl(CH₃)₂", "note": "F* + SiHCl(CH₃)₂ → Cl* + SiHF(CH₃)₂. The surface after is in the lowest form that was found with the ligand on that atom, and not the path's own. r²SCAN+rVV10 chose that product, and in RPBE the path's own is lower. Its own record lists a doubt.", "r²SCAN+rVV10": -0.8, "rev-vdW-DF2": -0.79, "RPBE": -0.66, "HSE06-D3(BJ)": -0.83, "ωB97M-V": -0.8}, {"member": "TiCl₄", "note": "F* + TiCl₄ → Cl* + TiFCl₃. The surface after is in the lowest form that was found with the ligand on that atom, and not the path's own. r²SCAN+rVV10 chose that product, and in RPBE the path's own is lower. Its own record lists a doubt.", "r²SCAN+rVV10": -0.62, "rev-vdW-DF2": -0.64, "RPBE": -0.58, "HSE06-D3(BJ)": -0.67, "ωB97M-V": -0.66}], "agreement": {"margin": 0.03, "all methods but RPBE": {"on_each_member's_sign": {"agree": 7, "disagree": 0}, "on_each_pair's_order": {"agree": 20, "disagree": 0, "too_close_to_tell": 1}}, "all methods": {"on_each_member's_sign": {"agree": 7, "disagree": 0}, "on_each_pair's_order": {"agree": 20, "disagree": 0, "too_close_to_tell": 1}}, "rev-vdW-DF2 against r²SCAN+rVV10": {"on_each_member's_sign": {"agree": 7, "disagree": 0}, "on_each_pair's_order": {"agree": 20, "disagree": 0, "too_close_to_tell": 1}, "mean_difference": 0.00286, "mean_absolute_difference_as_percent_of_the_mean_size": 3.4, "mean_absolute_difference_in_changes_between_members_as_percent_of_their_mean_size": 13.9}, "HSE06-D3(BJ) against r²SCAN+rVV10": {"on_each_member's_sign": {"agree": 7, "disagree": 0}, "on_each_pair's_order": {"agree": 20, "disagree": 0, "too_close_to_tell": 1}, "mean_difference": -0.0457, "mean_absolute_difference_as_percent_of_the_mean_size": 6.0, "mean_absolute_difference_in_changes_between_members_as_percent_of_their_mean_size": 15.0}, "ωB97M-V against r²SCAN+rVV10": {"on_each_member's_sign": {"agree": 7, "disagree": 0}, "on_each_pair's_order": {"agree": 20, "disagree": 0, "too_close_to_tell": 1}, "mean_difference": -0.0114, "mean_absolute_difference_as_percent_of_the_mean_size": 1.5, "mean_absolute_difference_in_changes_between_members_as_percent_of_their_mean_size": 6.2}, "RPBE against r²SCAN+rVV10": {"on_each_member's_sign": {"agree": 7, "disagree": 0}, "on_each_pair's_order": {"agree": 20, "disagree": 0, "too_close_to_tell": 1}, "mean_difference": 0.114, "mean_absolute_difference_as_percent_of_the_mean_size": 15.1, "mean_absolute_difference_in_changes_between_members_as_percent_of_their_mean_size": 20.1}}}]}